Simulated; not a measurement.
{"formula": "C3H18N9O8Ta", "space_group": "Pc", "property": "orbital make-up of the electronic states", "method": {"name": "r²SCAN+rVV10, with Löwdin's projections of the states", "program": "our DFT code", "known_error": "In our tests on 61 crystals, our DFT code and VASP agreed within 0.05 eV on a centre and 1 point on a share nine times in ten, but another choice of orbitals often changes a share by 10 to 60% of itself, and typically moves a centre by 0.1 eV, or by 0.3 for an early metal's d and 0.7 for a metal's p."}, "notes": ["Our DFT code projects the states on free atoms' orbitals, made orthogonal by Löwdin's method, and our own script averages over energy, so counts and shares are approximate.", "A shell's centre is the mean energy of the middle 80% of its filled states, over all its element's atoms, and its marks are the means around their 10% and 90% points. Its count includes its share of the bonds, so a formally empty shell has one too.", "Energies are from the valence-band top, and states are counted down to −12 eV. A shell may have gaps between its marks, so its centre is a mean and needn't be a level. Weight in a distant band can pull a mark far out, and the centre too.", "The shares of the highest filled and the lowest empty state are means over any states that are degenerate with them. Those within 0.3 eV can differ, since a flatter band nearby can outweigh that state.", "The rest of the states lies in shells that aren't named, such as most elements' outer s, or in no orbital, as between the atoms. Most metals' empty p shells aren't projected on, so their neighbours' counts and shares take in part of that weight.", "These states are calculated without spin–orbit coupling, which would split Ta 5d.", "The remaining notes are on the crystal's structure and ground state.", "In a crystal of molecules, the gap in r²SCAN+rVV10 was typically 35 to 45% narrower than by G₀W₀ in our tests."], "caution": "Some of these results are doubtful; see the notes after them.", "structure": {"cell": {"a": 8.418, "b": 10.256, "c": 10.824, "beta": 127.09}, "sites": [["Ta", "2a", -0.0032, 0.2475, 0.0023], ["C", "2a", 0.0767, 0.2199, 0.4911], ["C", "2a", 0.5716, 0.056, 0.0913], ["C", "2a", 0.5815, 0.4048, 0.4684], ["O", "2a", -0.0037, 0.3593, 0.1575], ["O", "2a", 0.0213, 0.1439, 0.8552], ["O", "2a", 0.0751, 0.0907, 0.1402], ["O", "2a", 0.1065, 0.2778, 0.8837], ["O", "2a", 0.0958, 0.4247, 0.0985], ["O", "2a", 0.2544, 0.166, 0.1867], ["O", "2a", 0.71, 0.1959, 0.8907], ["O", "2a", 0.7244, 0.3163, 0.8216], ["N", "2a", 0.04, 0.342, 0.4398], ["N", "2a", 0.0973, 0.1883, 0.6195], ["N", "2a", 0.0949, 0.1272, 0.4142], ["N", "2a", 0.4851, 0.1608, 0.0026], ["N", "2a", 0.4728, 0.3107, 0.4703], ["N", "2a", 0.507, 0.4716, 0.3389], ["N", "2a", 0.526, 0.0153, 0.1827], ["N", "2a", 0.7037, 0.0117, 0.5857], ["N", "2a", 0.7627, 0.4309, 0.5958], ["H", "2a", 0.0469, 0.3641, 0.3515], ["H", "2a", 0.0369, 0.4159, 0.5011], ["H", "2a", 0.0716, 0.1438, 0.3118], ["H", "2a", 0.082, 0.2548, 0.6807], ["H", "2a", 0.1073, 0.0925, 0.6481], ["H", "2a", 0.1148, 0.0327, 0.4476], ["H", "2a", 0.3728, 0.2605, 0.3705], ["H", "2a", 0.3642, 0.2038, 0.9855], ["H", "2a", 0.3606, 0.4582, 0.2482], ["H", "2a", 0.4273, 0.068, 0.189], ["H", "2a", 0.5362, 0.1943, 0.9441], ["H", "2a", 0.5338, 0.2664, 0.5731], ["H", "2a", 0.5885, 0.457, 0.8352], ["H", "2a", 0.591, 0.0667, 0.7486], ["H", "2a", 0.7474, 0.0269, 0.025], ["H", "2a", 0.8044, 0.0715, 0.6755], ["H", "2a", 0.8192, 0.375, 0.6908], ["H", "2a", 0.8351, 0.484, 0.1074]], "relaxed_in": "r²SCAN+rVV10", "starting_structure": "a measured one from the Crystallography Open Database"}, "values": {"filled_shells": {"Ta 5d": {"electrons_per_atom": 2.2, "centre_eV": -3.64, "lower_mark_eV": -6.0, "upper_mark_eV": -1.5}, "C 2p": {"electrons_per_atom": 1.8, "centre_eV": -6.75, "lower_mark_eV": -9.3, "upper_mark_eV": -5.0}, "O 2p": {"electrons_per_atom": 4.4, "centre_eV": -3.27, "lower_mark_eV": -6.0, "upper_mark_eV": -0.2}, "N 2p": {"electrons_per_atom": 4.2, "centre_eV": -5.52, "lower_mark_eV": -9.9, "upper_mark_eV": -1.1}, "H 1s": {"electrons_per_atom": 0.5, "centre_eV": -7.97, "lower_mark_eV": -10.7, "upper_mark_eV": -6.2}}, "shares_within_0.3_eV_of_the_valence_band_top_percent": {"O 2p": 93, "N 2p": 5, "H 1s": 1, "the rest": 2}, "shares_within_0.3_eV_of_the_conduction_band_bottom_percent": {"O 2p": 60, "H 1s": 10, "N 2p": 4, "C 2p": 3, "Ta 5d": 1, "the rest": 21}, "shares_of_the_highest_filled_state_percent": {"O 2p": 94, "N 2p": 4, "Ta 5d": 1, "the rest": 1}, "shares_of_the_lowest_empty_state_percent": {"O 2p": 55, "H 1s": 12, "N 2p": 4, "C 2p": 4, "Ta 5d": 1, "the rest": 24}}, "ground_state": {"method": "r²SCAN+rVV10", "program": "our DFT code", "energy_above_hull_meV_per_atom": 324, "magnetic_order": "none"}, "notes_on_the_results": {"notes": ["What a shell has below the lowest energy that is counted, as in the 2s bands of N, O and F, is left out, so its count can be short. That limit may run through a band here, so the marks and centres of H 1s may depend on it."]}, "run_times": {"this_property": ["Our DFT code, r²SCAN+rVV10 single point with density of states (78 atoms, 3×3×3 k-mesh, 294-point k-mesh for the density of states): 7.3 min on 16 vCPUs (Intel Xeon)."]}}